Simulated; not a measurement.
{"formula": "V2WMo3", "space_group": "Cmmm", "property": "Bader charges", "method": {"name": "r²SCAN, with Bader's analysis of the density", "program": "our DFT code", "known_error": "In our tests on over 100 crystals, our DFT code's and VASP's mean charges of an element differed by 0.01 e in the median, and by about 0.3 e at most, in perchlorates, where our DFT code's match a calculation with all the electrons."}, "notes": ["Sites are numbered by element in the order of the structure's list, and are given only where an element's atoms differ by 0.05 e or more.", "A Bader charge is not an oxidation state: in a salt it's usually smaller, and in an alloy it also counts how the atoms share the space.", "Our own script averages the atoms' charges, and gives any maximum of the density on a bond between two like atoms of a non-metal or metalloid to those atoms.", "Electrons between the atoms, as in an electride, count as an atom's unless the density has a maximum there.", "The values leave out spin–orbit coupling."], "structure": {"cell": {"a": 4.403, "b": 9.296, "c": 4.352}, "sites": [["V", "4i", 0, 0.3338, 0], ["W", "2a", 0, 0, 0], ["Mo", "2c", 0.5, 0, 0.5], ["Mo", "4j", 0, 0.1683, 0.5]], "relaxed_in": "r²SCAN", "starting_structure": "a calculated one from the Alexandria database"}, "values": {"mean_charges_e": {"V": 0.69, "W": -0.61, "Mo": -0.26}, "charges_of_unlike_sites_e": {"Mo1": -0.21, "Mo2": -0.28}, "mean_basin_volumes_Å3": {"V": 10.9, "W": 18.5, "Mo": 16.3}}, "ground_state": {"method": "r²SCAN", "program": "our DFT code", "energy_above_hull_meV_per_atom": 21, "magnetic_order": "none"}, "run_times": {"this_property": ["Our DFT code, r²SCAN single point with Bader charges (6 atoms, 972 k-points): 29 s on 4 vCPUs (AMD EPYC)."]}}